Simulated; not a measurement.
{"formula": "AgAu6Zn5", "space_group": "Cmmm", "property": "plasma frequency and Fermi velocity", "method": {"name": "r²SCAN", "program": "The DFT code and BoltzTraP2 26.3.1", "known_error": "In our tests on 28 metals, its plasma frequencies missed the measured ones by 13% in the median and were mostly too high, most of all in the magnets Fe and FeSn, at 1.7 and 2.6 times the measured."}, "notes": ["BoltzTraP2 interpolated the bands from 13349 irreducible k-points. The sums over the Fermi surface are at 300 K, without spin–orbit coupling. The plasma frequency is Drude's, unscreened. All electrons are taken to have one mean free path λ, which isn't calculated. Correlations that make electrons heavier are left out."], "values": {"plasma_frequency_eV": 8.34, "rms_fermi_velocity_1e5_m_per_s": 13.4, "resistivity_times_mean_free_path_1e-16_ohm_m2": 9.73, "lowest_plasma_frequency_eV": 7.92, "highest_plasma_frequency_eV": 8.57, "resistivity_times_mean_free_path_along_best_axis_1e-16_ohm_m2": 9.27, "resistivity_times_mean_free_path_along_worst_axis_1e-16_ohm_m2": 10.7}, "structure": {"cell": {"a": 4.439, "b": 13.466, "c": 6.407}, "sites": [["Ag", "2a", 0, 0, 0], ["Au", "4l", 0, 0.5, 0.2694], ["Au", "8n", 0, 0.1752, 0.2498], ["Zn", "2d", 0, 0, 0.5], ["Zn", "4i", 0, 0.3435, 0], ["Zn", "4j", 0, 0.3339, 0.5]], "relaxed_in": "r²SCAN", "starting_structure": "a calculated one from the Alexandria database"}, "ground_state": {"method": "r²SCAN", "program": "dft", "energy_above_hull_meV_per_atom": 13, "magnetic_order": "none"}, "notes_on_the_results": {"notes": ["The plasma frequency is 8.57 eV along c, 8.50 along a and 7.92 along b, with a root mean square of 8.34. On their own k-mesh, these sums have 0.24 states per eV and atom at the Fermi level.", "The resistivity times λ is 9.27 × 10⁻¹⁶ Ω m² along c, 9.33 along a and 10.7 along b, with a harmonic mean of 9.73.", "The remaining notes are on the crystal's structure and ground state.", "The crystal's relaxation began in space group C2/m with 12 atoms in the primitive cell, and ended within 0.03 Å of the higher symmetry of space group Cmmm."]}, "run_times": {"this_property": ["r²SCAN single point with band energies, 33 runs (12 atoms, 216 k-points): from 12 s (bands at 318 k-points) to 48 s (bands at 890 k-points) on 16 vCPUs (AMD EPYC), summing to 17 min.", "BoltzTraP2, band interpolation and Boltzmann transport, 4 runs (12 atoms, 8 bands): from 22 s (124 irreducible k-points) to 48 s (2,213 irreducible k-points) on 4 vCPUs (AMD EPYC), summing to 2.1 min.", "BoltzTraP2, band interpolation and Boltzmann transport, 2 runs (12 atoms, 8 bands): 2.0 min (6,309 irreducible k-points) and 11 min (13,349 irreducible k-points) on 32 vCPUs.", "Together these used 11 vCPU-hours."]}}